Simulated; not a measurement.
{"molecule": "Ti(NCO)(NMe2)3", "what": "How tris(dimethylamido)(isocyanato)titanium ionises, takes up an electron and breaks into ions, in the gas", "formula": "C7H18N4OTi", "ligands": {"NCO": "isocyanato", "NMe2": "dimethylamido"}, "about": "Each species is calculated as one molecule in vacuum, in its lowest form found. Molecules are chosen to fill series, and some have never been made.", "series": ["The ions of Ti(NMe2)3X, in the gas", "The ions of Ti(NCO)X3, in the gas", "The ions of Ti(NCO)₄₋ₙ(NMe2)ₙ, in the gas", "Ions by the loss of X from Ti(NMe2)3X, in the gas", "Ions by the loss of NCO from Ti(NCO)X3, in the gas", "Ions by the loss of NMe2 from Ti(NMe2)3X, in the gas", "Ions by the loss of X from Ti(NCO)X3, in the gas"], "method": {"program": "PySCF 2.15.1, with density fitting. Our own code converges most of its orbitals, by direct minimisation, moves the atoms, and does some of its sums in a faster order.", "structures": "Relaxed in ωB97X-D3(BJ) and def2-TZVP (def2-SVP on C and H past 12 atoms), with core potentials beyond Kr, and with diffuse s and p functions for an anion. Differences of its forces gave the harmonic vibrations. Hirshfeld's charges and spins rest on spherical, spin-restricted Hartree–Fock atoms in their ground configurations, with fractional fillings.", "search": "A neutral's shapes, conformers and spins were searched with the learned potential OrbMol-v2, and then with DFT. Each ion was relaxed in its likely spins, first in def2-SVP, from the neutral's structure, from forms that the potential proposed and, with up to 8 atoms, from stretched and bent ones. NMe2⁺ also started with a hydrogen moved on to the radical's N, O or S. An ion is given in the lowest form that any start reached, even if its bonds changed. Other isomers weren't searched for, and may lie lower.", "energies": "Differences of single points on those structures, with all electrons and scalar relativity (X2C), in x2c-TZVPPall with diffuse s, p and d functions (on H, x2c-TZVPall with a diffuse s). Each electronic state is the lowest found in ωB97X-D3(BJ), and the other methods start from it. Open shells are unrestricted, and so is a singlet where that was found to lower it. The main method is ωB97M-V, whose VV10 term is added after convergence, and B2GP-PLYP is a double hybrid. Each species has the spin that is lowest in ωB97M-V, unless all three other functionals put another lower. PBE0, and r²SCAN more so, tend to spread a hole or an extra electron too widely, which makes such ions too stable. An anion counts only if it holds its electron, in ωB97M-V and at its own structure, since the energy of one that doesn't depends on the basis.", "shared_terms": "Every method's value includes the same spin–orbit shift, from two-component X2C with Boettger's screening, in a split-valence basis, with 30% exact and 70% non-collinear Slater exchange, whose spin part is scaled where a transition metal's spin would otherwise change. In tests that scaling itself lowered a state by up to 0.14 eV (2% of an ionisation energy), and which states had it isn't recorded. The shift can also miss much of a degenerate level's lowering, which matters most in small radicals of heavy metals. Adiabatic values and thresholds are for 0 K, with the same unscaled zero-point energies. Vertical ones have none. An affinity is positive where the anion lies below the neutral.", "neutrals_whose_search_was_refined_in_PBE0-D3(BJ)_in_dft": ["Ti(NCO)(NMe2)3", "Ti(NMe2)3", "NCO", "NMe2"]}, "checks_against_measurements": ["On 24 measured vertical ionisation energies of transition metals' compounds (d⁰ and d¹⁰ halides and oxides, metallocenes and two carbonyls), ωB97M-V is off by a mean of 0.22 eV (2.3%), which passes the limit of 5% that was set beforehand, as do its trends. It had no case like this one, so this counts as unchecked.", "On 23 measured adiabatic ionisation energies of transition metals' compounds (small oxides, carbonyls, Cp compounds and three monofluorides), ωB97M-V is off by a mean of 0.22 eV (2.9%), which passes the limit of 5% that was set beforehand, as do its trends. It had no case like this one, so this counts as unchecked.", "On 36 measured adiabatic electron affinities of transition metals' compounds (mostly oxides and carbonyls, with only two halides), ωB97M-V is off by a mean of 0.20 eV (9.8%), which passes the limit of 12% that was set beforehand, as do its trends. It had no case like this one, so this counts as unchecked.", "On 14 measured vertical detachment energies (two thirds of them of metal halides' closed-shell anions), ωB97M-V is off by a mean of 0.13 eV (2.7%), but that is too few to judge. It gave no value for 1 more. Its mean signed error is -2.0%, and its largest is 0.22 eV. Its differences between related molecules are 17% off, and 5 of the 5 that are clearly not zero have the right sign. The other methods' mean errors are PBE0-D3(BJ) 11.1% on 14, r²SCAN-D4 15.0% on 14, B2GP-PLYP-D3(BJ) 5.4% on 14, CCSD(T) 1.2% on 14.", "On 16 measured thresholds of dissociative ionisation (of halomethanes, three hydrides and three carbonyls), ωB97M-V is off by a mean of 0.25 eV (2.1%), which passes the limit of 3% that was set beforehand, as do its trends. It had no case like this one, so this counts as unchecked.", "Vertical affinities and the other thresholds have no check of their own."], "check_of_the_search": "120 of these molecules, of up to 25 atoms, were drawn at random and calculated again from other starts, with twice the search. Of 63 main-group ones, 59 kept their ionisation energies and adiabatic affinity within 0.05 eV (about 0.5% of an ionisation energy), and in 1 a value changed by over 0.2 eV or only one search found the ion. Of 57 with a transition metal, 54 kept their ionisation energies and adiabatic affinity within 0.05 eV (about 0.5% of an ionisation energy), and in none a value changed by over 0.2 eV or only one search found the ion.", "check_in_a_second_code": "Psi4 1.11 repeated ωB97M-V's single points for 56 small molecules drawn at random, from its own first guess and with no search for the electronic state. Of 99 adiabatic ionisation energies and affinities, 88 agree within 0.02 eV (about 0.2% of an ionisation energy, or 1% of an affinity), and 9 differ by over 0.1 eV. In 8 of those Psi4's total energies are the higher, as they would be if it stopped in a higher state. The median difference is 0.3 meV. ", "doubts": ["For 53 smaller compounds of Ti(IV), ωB97M-V's adiabatic affinities were a median 0.24 eV (14%) above CCSD(T)'s, its covalent bond energies 0.31 eV (8%) below, and its thresholds of attachment 0.37 eV (15%) below. The double hybrid's medians were within about 0.1 eV.", "Some of these results are doubtful; see the notes after them."], "ionisation": {"vertical_ionisation_energy": {"eV": {"ωB97M-V": 8.23, "PBE0-D3(BJ)": 7.94, "r²SCAN-D4": 7.67, "B2GP-PLYP-D3(BJ)": 8.17}, "agreement": "They agree on its sign, and span 0.56 eV (7% of ωB97M-V's).", "of_which_eV": {"spin–orbit": 0.0}}, "adiabatic_ionisation_energy": {"eV": {"ωB97M-V": 7.38, "PBE0-D3(BJ)": 7.19, "r²SCAN-D4": 7.07, "B2GP-PLYP-D3(BJ)": 7.32}, "agreement": "They agree on its sign, and span 0.31 eV (4% of ωB97M-V's).", "of_which_eV": {"zero-point": -0.02, "spin–orbit": 0.0}}, "the_ion's_relaxation_from_the_neutral's_structure_in_ωB97M-V_eV": -0.82, "the_orbital_that_is_emptied_in_ωB97M-V": {"percent_on": {"N 2p": 66, "H 1s": 16, "Ti 3d": 12}, "rms_radius_Å": 1.6, "without_that_electron_it_is_a": "doublet"}}, "attachment": {"adiabatic_electron_affinity": {"eV": {"ωB97M-V": 1.01, "PBE0-D3(BJ)": 0.83, "r²SCAN-D4": 0.54, "B2GP-PLYP-D3(BJ)": 0.58}, "agreement": "They agree on its sign, and span 0.47 eV (47% of ωB97M-V's).", "of_which_eV": {"zero-point": 0.14, "spin–orbit": 0.0}}, "anion's_vertical_detachment_energy": {"eV": {"ωB97M-V": 1.67, "PBE0-D3(BJ)": 1.46, "r²SCAN-D4": 1.09, "B2GP-PLYP-D3(BJ)": 1.2}, "agreement": "They agree on its sign, and span 0.58 eV (35% of ωB97M-V's).", "of_which_eV": {"spin–orbit": 0.0}}, "the_extra_electron's_orbital_in_the_relaxed_anion_in_ωB97M-V": {"percent_on": {"Ti 3d": 90, "C 2p": 4}, "rms_radius_Å": 1.3, "without_that_electron_it_is_a": "singlet"}, "notes": ["At the neutral's structure, Ti(NCO)(NMe2)3⁻ isn't bound in these calculations, so no vertical affinity is given.", "With its dipole of 4.8 D in ωB97M-V, the neutral may hold an electron very weakly at its own structure, farther out than these bases reach."]}, "breaking": {"a_threshold_is": "The least energy that an electron has to bring, for two parts at rest in their lowest forms. An ion can appear later than that, since no barrier or rate of breaking is calculated, and attachment happens only at the molecule's resonances, which aren't calculated either. A negative threshold means that the step gives out energy. To break a bond into neutrals or an ion pair, an electron usually has to excite the molecule first, which can take several eV more than the energy given. Only the breaks that are listed were calculated, and another, such as one within a ligand or the loss of H2 or HX, may need less.", "breaks": [{"parts": [{"species": "Ti(NMe2)3", "name": "tris(dimethylamido)titanium", "spins": {"Ti(NMe2)3": "doublet", "Ti(NMe2)3⁺": "singlet", "Ti(NMe2)3⁻": "triplet"}, "in_ωB97M-V_eV": {"adiabatic ionisation energy": 5.76, "adiabatic electron affinity": 0.04}}, {"species": "NCO", "name": "the neutral radical of the isocyanato ligand", "spins": {"NCO": "doublet", "NCO⁺": "triplet", "NCO⁻": "singlet"}, "in_ωB97M-V_eV": {"adiabatic ionisation energy": 11.67, "adiabatic electron affinity": 3.48}}], "thresholds": [{"bond dissociation energy at 0 K": "Ti(NCO)(NMe2)3 → Ti(NMe2)3 + NCO", "eV": {"ωB97M-V": 4.81, "PBE0-D3(BJ)": 4.9, "r²SCAN-D4": 5.02, "B2GP-PLYP-D3(BJ)": 5.33}, "agreement": "They agree on its sign, and span 0.52 eV (11% of ωB97M-V's).", "of_which_eV": {"zero-point": -0.13, "spin–orbit": 0.0}}, {"dissociative ionisation": "e⁻ + Ti(NCO)(NMe2)3 → Ti(NMe2)3⁺ + NCO + 2 e⁻", "eV": {"ωB97M-V": 10.56, "PBE0-D3(BJ)": 10.5, "r²SCAN-D4": 10.42, "B2GP-PLYP-D3(BJ)": 10.63}, "agreement": "They agree on its sign, and span 0.21 eV (2% of ωB97M-V's).", "of_which_eV": {"zero-point": -0.04, "spin–orbit": 0.0}, "dissociation_energy_of_Ti(NCO)(NMe2)3⁺_into_these_in_ωB97M-V_eV": 3.19}, {"dissociative ionisation": "e⁻ + Ti(NCO)(NMe2)3 → Ti(NMe2)3 + NCO⁺ + 2 e⁻", "eV": {"ωB97M-V": 16.48, "PBE0-D3(BJ)": 16.62, "r²SCAN-D4": 16.75, "B2GP-PLYP-D3(BJ)": 17.04}, "agreement": "They agree on its sign, and span 0.56 eV (3% of ωB97M-V's).", "of_which_eV": {"zero-point": -0.16, "spin–orbit": 0.0}, "dissociation_energy_of_Ti(NCO)(NMe2)3⁺_into_these_in_ωB97M-V_eV": 9.1}, {"dissociative attachment": "e⁻ + Ti(NCO)(NMe2)3 → Ti(NMe2)3⁻ + NCO", "eV": {"ωB97M-V": 4.77, "PBE0-D3(BJ)": 4.82, "r²SCAN-D4": 5.01, "B2GP-PLYP-D3(BJ)": 5.37}, "agreement": "They agree on its sign, and span 0.60 eV (13% of ωB97M-V's).", "of_which_eV": {"zero-point": -0.26, "spin–orbit": 0.0}, "dissociation_energy_of_Ti(NCO)(NMe2)3⁻_into_these_in_ωB97M-V_eV": 5.78}, {"dissociative attachment": "e⁻ + Ti(NCO)(NMe2)3 → Ti(NMe2)3 + NCO⁻", "eV": {"ωB97M-V": 1.32, "PBE0-D3(BJ)": 1.49, "r²SCAN-D4": 1.67, "B2GP-PLYP-D3(BJ)": 1.74}, "agreement": "They agree on its sign, and span 0.42 eV (32% of ωB97M-V's).", "of_which_eV": {"zero-point": -0.11, "spin–orbit": 0.0}, "dissociation_energy_of_Ti(NCO)(NMe2)3⁻_into_these_in_ωB97M-V_eV": 2.34}, {"ion pair": "e⁻ + Ti(NCO)(NMe2)3 → Ti(NMe2)3⁺ + NCO⁻ + e⁻", "eV": {"ωB97M-V": 7.08, "PBE0-D3(BJ)": 7.09, "r²SCAN-D4": 7.07, "B2GP-PLYP-D3(BJ)": 7.04}, "agreement": "They agree on its sign, and span 0.05 eV (1% of ωB97M-V's).", "of_which_eV": {"zero-point": -0.02, "spin–orbit": 0.0}}]}, {"parts": [{"species": "Ti(NCO)(NMe2)2", "name": "bis(dimethylamido)(isocyanato)titanium", "spins": {"Ti(NCO)(NMe2)2": "doublet", "Ti(NCO)(NMe2)2⁺": "singlet", "Ti(NCO)(NMe2)2⁻": "triplet"}, "in_ωB97M-V_eV": {"adiabatic ionisation energy": 6.56, "adiabatic electron affinity": 0.7}}, {"species": "NMe2", "name": "dimethylaminyl radical", "spins": {"NMe2": "doublet", "NMe2⁺": "singlet", "NMe2⁻": "singlet"}, "in_ωB97M-V_eV": {"adiabatic ionisation energy, to NMe2⁺ (rearranged)": 5.76, "adiabatic electron affinity": 0.47}, "notes": ["NMe2⁺ has 1 stretched or broken C–H bond (1.97 Å) and 1 new N–H contact at a bonding distance (1.02 Å).", "In the search's def2-SVP, the lowest form with the neutral's bonds is a triplet 3.2 eV higher, which may not be a minimum."]}], "thresholds": [{"bond dissociation energy at 0 K": "Ti(NCO)(NMe2)3 → Ti(NCO)(NMe2)2 + NMe2", "eV": {"ωB97M-V": 3.24, "PBE0-D3(BJ)": 3.26, "r²SCAN-D4": 3.38, "B2GP-PLYP-D3(BJ)": 3.65}, "agreement": "They agree on its sign, and span 0.41 eV (13% of ωB97M-V's).", "of_which_eV": {"zero-point": -0.15, "spin–orbit": 0.0}}, {"dissociative ionisation": "e⁻ + Ti(NCO)(NMe2)3 → Ti(NCO)(NMe2)2⁺ + NMe2 + 2 e⁻", "eV": {"ωB97M-V": 9.8, "PBE0-D3(BJ)": 9.66, "r²SCAN-D4": 9.57, "B2GP-PLYP-D3(BJ)": 9.8}, "agreement": "They agree on its sign, and span 0.23 eV (2% of ωB97M-V's).", "of_which_eV": {"zero-point": -0.1, "spin–orbit": 0.0}, "dissociation_energy_of_Ti(NCO)(NMe2)3⁺_into_these_in_ωB97M-V_eV": 2.42}, {"dissociative ionisation": "e⁻ + Ti(NCO)(NMe2)3 → Ti(NCO)(NMe2)2 + NMe2⁺ (rearranged) + 2 e⁻", "eV": {"ωB97M-V": 8.99, "PBE0-D3(BJ)": 9.14, "r²SCAN-D4": 9.37, "B2GP-PLYP-D3(BJ)": 9.38}, "agreement": "They agree on its sign, and span 0.39 eV (4% of ωB97M-V's).", "of_which_eV": {"zero-point": 0.0, "spin–orbit": 0.0}, "dissociation_energy_of_Ti(NCO)(NMe2)3⁺_into_these_in_ωB97M-V_eV": 1.62}, {"dissociative attachment": "e⁻ + Ti(NCO)(NMe2)3 → Ti(NCO)(NMe2)2⁻ + NMe2", "eV": {"ωB97M-V": 2.54, "PBE0-D3(BJ)": 2.6, "r²SCAN-D4": 2.83, "B2GP-PLYP-D3(BJ)": 3.1}, "agreement": "They agree on its sign, and span 0.56 eV (22% of ωB97M-V's).", "of_which_eV": {"zero-point": -0.26, "spin–orbit": 0.0}, "dissociation_energy_of_Ti(NCO)(NMe2)3⁻_into_these_in_ωB97M-V_eV": 3.55}, {"dissociative attachment": "e⁻ + Ti(NCO)(NMe2)3 → Ti(NCO)(NMe2)2 + NMe2⁻", "eV": {"ωB97M-V": 2.77, "PBE0-D3(BJ)": 2.86, "r²SCAN-D4": 2.98, "B2GP-PLYP-D3(BJ)": 3.19}, "agreement": "They agree on its sign, and span 0.42 eV (15% of ωB97M-V's).", "of_which_eV": {"zero-point": -0.22, "spin–orbit": 0.0}, "dissociation_energy_of_Ti(NCO)(NMe2)3⁻_into_these_in_ωB97M-V_eV": 3.78}, {"ion pair": "e⁻ + Ti(NCO)(NMe2)3 → Ti(NCO)(NMe2)2⁻ + NMe2⁺ (rearranged) + e⁻", "eV": {"ωB97M-V": 8.29, "PBE0-D3(BJ)": 8.48, "r²SCAN-D4": 8.82, "B2GP-PLYP-D3(BJ)": 8.83}, "agreement": "They agree on its sign, and span 0.54 eV (7% of ωB97M-V's).", "of_which_eV": {"zero-point": -0.11, "spin–orbit": 0.0}}]}], "notes": ["In ωB97M-V the lowest dissociative ionisation here is e⁻ + Ti(NCO)(NMe2)3 → Ti(NCO)(NMe2)2 + NMe2⁺ (rearranged) + 2 e⁻, at 8.99 eV. It's the lowest in the other methods too.", "Of the thresholds given, the lowest whose ion keeps its own bonds is e⁻ + Ti(NCO)(NMe2)3 → Ti(NCO)(NMe2)2⁺ + NMe2 + 2 e⁻, at 9.80 eV.", "In ωB97M-V the lowest dissociative attachment here is e⁻ + Ti(NCO)(NMe2)3 → Ti(NMe2)3 + NCO⁻, at 1.32 eV. It's the lowest in the other methods too."]}, "structures": [{"species": "Ti(NCO)(NMe2)3", "spin": "singlet", "in_ωB97X-D3(BJ)": {"parts": [{"part": "Ti", "count": 1, "Hirshfeld_charge_e": 0.53}, {"part": "NCO", "count": 1, "distances_Å": {"Ti–N": 1.97}, "Hirshfeld_charge_e": -0.36}, {"part": "NMe2", "count": 3, "distances_Å": {"Ti–N": 1.867}, "Hirshfeld_charge_e": -0.06}], "angles_degrees": {"N–Ti–N": [108, 111]}, "zero_point_energy_eV": 7.094, "atoms_Å": "Ti 0.000 0.000 0.000; O 3.340 -2.570 -1.057; C 2.427 -1.880 -0.768; N 1.503 -1.181 -0.476; C -2.869 -0.988 -0.043; N -1.515 -0.989 0.460; C -1.256 -1.992 1.479; H -3.137 -1.966 -0.490; H -2.986 -0.212 -0.812; H -3.597 -0.782 0.765; H -1.894 -1.839 2.370; H -1.433 -3.015 1.099; H -0.203 -1.944 1.810; C 1.683 1.811 1.269; N 0.438 1.085 1.454; C -0.185 1.292 2.741; H 1.530 2.905 1.343; H 2.442 1.517 2.017; H 2.108 1.602 0.271; H -1.114 0.707 2.808; H -0.440 2.357 2.897; H 0.483 0.985 3.569; C -0.551 2.548 -1.557; N -0.454 1.111 -1.429; C -0.689 0.383 -2.664; H 0.175 2.939 -2.295; H -1.561 2.853 -1.890; H -0.353 3.026 -0.587; H -1.707 0.568 -3.057; H 0.040 0.663 -3.448; H -0.589 -0.704 -2.498"}}, {"species": "Ti(NCO)(NMe2)3⁺", "spin": "doublet", "⟨S²⟩_in_ωB97M-V": 0.76, "starts_relaxed": {"by the learned potential": 36, "by DFT": 3}, "in_ωB97X-D3(BJ)": {"parts": [{"part": "Ti", "count": 1, "Hirshfeld_charge_e": 0.59, "Hirshfeld_spin": -0.06}, {"part": "NCO", "count": 1, "distances_Å": {"Ti–N": 1.896}, "Hirshfeld_charge_e": -0.21, "Hirshfeld_spin": 0.01}, {"part": "NMe2", "count": 1, "distances_Å": {"Ti–N": 2.086}, "Hirshfeld_charge_e": 0.41, "Hirshfeld_spin": 0.91}, {"part": "NMe2", "count": 1, "distances_Å": {"Ti–N": 1.835}, "Hirshfeld_charge_e": 0.12, "Hirshfeld_spin": 0.12}, {"part": "NMe2", "count": 1, "distances_Å": {"Ti–N": 1.835}, "Hirshfeld_charge_e": 0.09, "Hirshfeld_spin": 0.02}], "angles_degrees": {"N–Ti–N": [100, 106, 113, 114, 116]}, "zero_point_energy_eV": 7.07, "atoms_Å": "Ti 0.000 0.000 0.000; O 3.011 -2.379 -1.806; C 2.182 -1.801 -1.231; N 1.322 -1.211 -0.617; C -2.974 -0.838 0.626; N -1.578 -1.186 0.675; C -1.274 -2.451 1.299; H -3.545 -1.641 0.125; H -3.121 0.109 0.092; H -3.372 -0.755 1.654; H -1.721 -2.492 2.308; H -1.724 -3.269 0.707; H -0.189 -2.606 1.361; C 1.681 0.651 2.336; N 0.456 0.838 1.567; C -0.484 1.794 2.138; H 2.230 1.603 2.420; H 1.446 0.294 3.353; H 2.330 -0.085 1.842; H -1.405 1.845 1.534; H -0.046 2.805 2.183; H -0.768 1.491 3.160; C -1.030 2.544 -1.311; N -0.723 1.124 -1.258; C -0.942 0.420 -2.522; H -0.440 3.033 -2.104; H -2.099 2.706 -1.531; H -0.786 3.030 -0.357; H -1.999 0.495 -2.831; H -0.307 0.833 -3.324; H -0.696 -0.653 -2.423"}}, {"species": "Ti(NCO)(NMe2)3⁻", "spin": "doublet", "⟨S²⟩_in_ωB97M-V": 0.75, "starts_relaxed": {"by the learned potential": 36, "by DFT": 3}, "in_ωB97X-D3(BJ)": {"parts": [{"part": "Ti", "count": 1, "Hirshfeld_charge_e": 0.47, "Hirshfeld_spin": 0.88}, {"part": "NCO", "count": 1, "distances_Å": {"Ti–N": 2.071}, "Hirshfeld_charge_e": -0.51, "Hirshfeld_spin": 0.04}, {"part": "NMe2", "count": 2, "distances_Å": {"Ti–N": 1.974}, "Hirshfeld_charge_e": -0.32, "Hirshfeld_spin": 0.03}, {"part": "NMe2", "count": 1, "distances_Å": {"Ti–N": 1.964}, "Hirshfeld_charge_e": -0.31, "Hirshfeld_spin": 0.03}], "angles_degrees": {"N–Ti–N": [108, 109, 110, 112]}, "zero_point_energy_eV": 6.956, "atoms_Å": "Ti 0.000 0.000 0.000; O 3.417 -2.851 -0.183; C 2.475 -2.106 -0.156; N 1.540 -1.378 -0.135; C -2.789 -0.228 1.124; N -1.649 -0.917 0.580; C -1.977 -2.253 0.154; H -3.639 -0.160 0.404; H -2.515 0.803 1.407; H -3.193 -0.725 2.037; H -2.324 -2.894 0.997; H -2.786 -2.278 -0.614; H -1.090 -2.745 -0.281; C 1.151 2.607 0.975; N 0.404 1.418 1.297; C 0.134 1.313 2.708; H 0.603 3.540 1.246; H 2.131 2.655 1.503; H 1.357 2.647 -0.108; H -0.422 0.385 2.922; H -0.479 2.165 3.088; H 1.062 1.297 3.323; C -0.985 2.077 -1.955; N -0.282 0.835 -1.766; C -0.149 0.096 -2.994; H -0.449 2.769 -2.647; H -2.005 1.936 -2.384; H -1.103 2.602 -0.992; H -1.131 -0.142 -3.467; H 0.443 0.647 -3.761; H 0.373 -0.860 -2.812"}}], "notes_on_the_results": {"doubts": ["The singlet of Ti(NMe2)3⁻ lies too close to its triplet to be sure of its spin."]}, "run_times": ["ωB97X-D3(BJ) relaxations of a neutral species, with its vibrations, and its single points in four functionals and with spin–orbit coupling, and its ions at that structure, its Hartree–Fock orbitals and its dipole in small fields, in PySCF, 2 runs (28 to 31 atoms): 2,715 to 2,725 s each on 16 vCPUs (AMD EPYC, Intel Xeon).", "search over the ions' shapes, conformers and spins, with the learned potential OrbMol-v2, 5 runs (3 to 31 atoms): 12 to 293 s each on 4 vCPUs (AMD EPYC).", "ωB97X-D3(BJ) relaxations of a cation, with its vibrations, and its single points in four functionals and with spin–orbit coupling, in PySCF, 2 runs (28 to 31 atoms): 1,935 to 3,400 s each on 16 vCPUs (AMD EPYC).", "ωB97X-D3(BJ) relaxations of an anion, with its vibrations, and its single points in four functionals and with spin–orbit coupling, in PySCF, 2 runs (28 to 31 atoms): 4,693 to 6,674 s each on 16 vCPUs (AMD EPYC).", "ωB97X-D3(BJ) relaxations of a neutral species, with its vibrations, and its single points in four functionals and with spin–orbit coupling, and its ions at that structure, its Hartree–Fock orbitals and its dipole in small fields, in PySCF, 2 runs (3 to 9 atoms): 92 to 333 s each on 4 vCPUs (AMD EPYC).", "ωB97X-D3(BJ) relaxations of a cation, with its vibrations, and its single points in four functionals and with spin–orbit coupling, in PySCF, 2 runs (3 to 9 atoms): 102 to 185 s each on 4 vCPUs (AMD EPYC, Intel Xeon).", "ωB97X-D3(BJ) relaxations of an anion, with its vibrations, and its single points in four functionals and with spin–orbit coupling, in PySCF, 2 runs (3 to 9 atoms): 67 to 236 s each on 4 vCPUs (AMD EPYC).", "search over shapes, conformers and spins, with the learned potential OrbMol-v2 (22 atoms): 89 s on 4 vCPUs (AMD EPYC).", "ωB97X-D3(BJ) relaxations of a neutral species, with its vibrations, and its single points in four functionals and with spin–orbit coupling, and its ions at that structure, its Hartree–Fock orbitals and its dipole in small fields, in PySCF (22 atoms): 3,553 s on 8 vCPUs (AMD EPYC).", "ωB97X-D3(BJ) relaxations of a cation, with its vibrations, and its single points in four functionals and with spin–orbit coupling, in PySCF (22 atoms): 1,604 s on 8 vCPUs (AMD EPYC).", "ωB97X-D3(BJ) relaxations of an anion, with its vibrations, and its single points in four functionals and with spin–orbit coupling, in PySCF (22 atoms): 3,866 s on 8 vCPUs (AMD EPYC)."]}